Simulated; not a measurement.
{"formula": "Sr4PtAg3", "space_group": "Pmm2", "property": "plasma frequency and Fermi velocity", "method": {"name": "r²SCAN", "program": "The DFT code and BoltzTraP2 26.3.1", "known_error": "In our tests on 28 metals, its plasma frequencies missed the measured ones by 13% in the median and were mostly too high, most of all in the magnets Fe and FeSn, at 1.7 and 2.6 times the measured."}, "notes": ["BoltzTraP2 interpolated the bands from 7140 irreducible k-points. The sums over the Fermi surface are at 300 K, without spin–orbit coupling. The plasma frequency is Drude's, unscreened. All electrons are taken to have one mean free path λ, which isn't calculated. Correlations that make electrons heavier are left out."], "values": {"plasma_frequency_eV": 3.76, "rms_fermi_velocity_1e5_m_per_s": 5.77, "resistivity_times_mean_free_path_1e-16_ohm_m2": 21.3, "lowest_plasma_frequency_eV": 2.93, "highest_plasma_frequency_eV": 4.65, "resistivity_times_mean_free_path_along_best_axis_1e-16_ohm_m2": 14.5, "resistivity_times_mean_free_path_along_worst_axis_1e-16_ohm_m2": 33.6}, "structure": {"cell": {"a": 4.368, "b": 4.704, "c": 11.719}, "sites": [["Sr", "1a", 0, 0, 0], ["Sr", "1b", 0, 0.5, 0.2981], ["Sr", "1c", 0.5, 0, 0.5313], ["Sr", "1d", 0.5, 0.5, 0.7925], ["Pt", "1a", 0, 0, 0.7296], ["Ag", "1b", 0, 0.5, 0.5896], ["Ag", "1c", 0.5, 0, 0.2216], ["Ag", "1d", 0.5, 0.5, 0.0848]], "relaxed_in": "r²SCAN", "starting_structure": "a calculated one from the Alexandria database"}, "ground_state": {"method": "r²SCAN", "program": "dft", "energy_above_hull_meV_per_atom": 9, "magnetic_order": "none"}, "notes_on_the_results": {"notes": ["The plasma frequency is 4.65 eV along b, 3.49 along a and 2.93 along c, with a root mean square of 3.76. On their own k-mesh, these sums have 0.49 states per eV and atom at the Fermi level.", "The resistivity times λ is 14.5 × 10⁻¹⁶ Ω m² along b, 23.8 along a and 33.6 along c, with a harmonic mean of 21.3."]}, "run_times": {"this_property": ["r²SCAN single point with band energies (8 atoms, 196 k-points, bands at 70 k-points): 34 s on 4 vCPUs (AMD EPYC).", "r²SCAN single point with band energies, 15 runs (8 atoms, 196 k-points): from 14 s (bands at 158 k-points) to 61 s (bands at 1,428 k-points) on 16 vCPUs (AMD EPYC), summing to 9.3 min.", "BoltzTraP2, band interpolation and Boltzmann transport, 5 runs (8 atoms, 4 bands): from 5 s (70 irreducible k-points) to 55 s (2,604 irreducible k-points) on 4 vCPUs (AMD EPYC), summing to 81 s.", "BoltzTraP2, band interpolation and Boltzmann transport (8 atoms, 4 bands, 7,140 irreducible k-points): 2.7 min on 32 vCPUs (AMD EPYC).", "Together these used 4.1 vCPU-hours."]}}